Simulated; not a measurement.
{"formula": "Mn2Te2Se", "space_group": "R-3m", "property": "relaxed structure and formation energy", "method": {"name": "r²SCAN+rVV10", "program": "dft", "known_error": "On layered crystals in our tests, it missed measured formation enthalpies by 0.08 eV per atom and volumes by 1.9% on average. Its competing phases and elements may have used any of our builds. Put on one zero, their energies agreed within 0.13 meV per atom in nine of ten, but about one magnetic run in fifty ended in another state."}, "notes": ["A learned potential took the relaxation's first steps, and DFT finished it. No distortion of lower symmetry was looked for, except any that an order of spins or orbitals brings, so the crystal may be unstable against one.", "The values with spin–orbit coupling rest on a further run, with no atom moved and the spins started along c. All the others leave it out.", "The hull is built from a list of measured and predicted phases of these elements, in the same method. Most of those were relaxed by a learned potential and then loosely by DFT, which in a few left the potential's cell as it was.", "In our tests the cohesive energies of 22 transition metals missed by 0.4 eV per atom on average, and a compound carries its elements' errors in proportion.", "The states at the Fermi level are averaged over about 0.1 eV.", "Our list of phases has no other structure of this formula, so none was compared.", "Without a U, r²SCAN+rVV10 can turn an insulating sulfide or selenide with moments into a metal, as r²SCAN did GaV₄S₈ in our tests, though most such metals had no gap in HSE06 either.", "r²SCAN+rVV10 can give a metal moments that are too large, or that the real one lacks, and can choose the wrong order.", "r²SCAN's large moments on Mn made several metals' volumes over 5% too large in our tests."], "caution": "Some of these results are doubtful; see the notes after them.", "values": {"formation_energy_eV_per_atom": -0.555, "energy_above_hull_meV_per_atom": 63, "cohesive_energy_eV_per_atom": 3.48, "band_gap_eV": 0.0, "states_at_fermi_level_per_eV_per_atom": 0.28, "unenhanced_sommerfeld_coefficient_mJ_per_K2_per_mol_of_atoms": 0.66, "density_g_per_cm3": 6.08, "volume_Å3_per_atom": 24.25, "magnetic_order": "ferromagnetic", "kind_of_order_is_decided_in_this_method": true, "net_moment_μB_per_formula_unit": 8.0, "formation_energy_with_spin_orbit_eV_per_atom": -0.554, "band_gap_with_spin_orbit_eV": 0.0, "states_at_fermi_level_with_spin_orbit_per_eV_per_atom": 0.3, "dimensions_of_bonding": 2, "is_polar": false, "nearest_neighbours_Å": {"Mn–Se": 2.71, "Mn–Te": 2.71}, "neighbours": {"Mn": "3 Se at 2.71 Å and 3 Te at 2.71 Å [MnSe₃Te₃ octahedron]", "Te": "3 Mn at 2.71 Å", "Se": "6 Mn at 2.71 Å"}, "shortest_distances_of_other_pairs_Å": {"Mn–Mn": 3.8}, "lowest_mixture_of_other_formulas": [{"formula": "MnTe2", "space_group": "P-3m1", "share_of_atoms": 0.6, "formation_energy_eV_per_atom": -0.41, "structure_is_by_analogy": true}, {"formula": "MnSe", "space_group": "P6_3/mmc", "share_of_atoms": 0.4, "formation_energy_eV_per_atom": -0.93, "structure_is_from": "the Materials Project"}], "energy_above_that_mixture_meV_per_atom": 63}, "structure": {"cell": {"a": 3.803, "c": 29.04}, "sites": [["Mn", "6c", 0, 0, 0.3881], ["Te", "6c", 0, 0, 0.2237], ["Se", "3a", 0, 0, 0]], "relaxed_in": "r²SCAN+rVV10", "before_relaxation": {"source": "a calculated one from the Alexandria database", "space_group": "R-3m", "cell": {"a": 3.761, "c": 30.803}, "sites": [["Mn", "6c", 0, 0, 0.3846], ["Te", "6c", 0, 0, 0.2295], ["Se", "3a", 0, 0, 0]]}}, "notes_on_the_results": {"notes": ["Through its 3 Te and 3 Se, Mn shares edges with 9 Mn, and corners with 3 Mn (Mn–Se–Mn 180°).", "The strongest bonds, judged by their lengths, form layers, and the shortest contact between those is Te–Te at 3.97 Å.", "The formation energy is relative to antiferromagnetic δ-Mn (lower in r²SCAN+rVV10 than its usual form), trigonal Te and trigonal Se.", "The MnTe₂ in the mixture lies 5 meV per atom below a measured form, which is in space group Pa-3 (COD 1011352).", "The Mn ions lie on a symmetry axis and, by a rough count from the net moment, may have their d level partly filled, and no run started from a Jahn–Teller distortion that alternates from ion to ion. So r²SCAN+rVV10 could have missed a gap that needs such a distortion, or an order of the orbitals or charges."]}, "run_times": {"relaxation_and_ground_state": ["The learned potential PET-OMat, first guess at the structure, which DFT may not use (5 atoms): 16 s on 4 vCPUs (AMD EPYC).", "r²SCAN+rVV10 single point, 4 runs (5 atoms, spin-polarised): from 8 s (100 k-points) to 11 s (512 k-points, light settings) on 4 vCPUs (AMD EPYC), summing to 40 s.", "r²SCAN+rVV10 single point, 9 runs (spin-polarised, light settings): from 9 s (10 atoms, 256 k-points) to 62 s (20 atoms, 256 k-points) on 16 vCPUs (AMD EPYC), summing to 2.7 min.", "r²SCAN+rVV10 relaxation, 6 runs (spin-polarised): from 14 s (10 atoms, 392 k-points, 2 steps) to 36 s (10 atoms, 160 k-points, 11 steps) on 16 vCPUs (AMD EPYC), summing to 2.1 min.", "r²SCAN+rVV10 single point with band energies, 2 runs (5 atoms, 784 k-points, spin-polarised): 9 s (bands at 19 k-points) and 14 s (bands at 208 k-points) on 16 vCPUs (AMD EPYC).", "r²SCAN+rVV10 single point with density of states (5 atoms, 169 k-points, 1,352-point k-mesh for the density of states, spin-polarised): 9 s on 16 vCPUs (AMD EPYC).", "r²SCAN+rVV10+SOC single point with density of states (5 atoms, 169 k-points, 1,352-point k-mesh for the density of states): 16 s on 16 vCPUs (AMD EPYC).", "Together these used 92 vCPU-minutes."]}}